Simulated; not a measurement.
{"formula": "InNbF6", "space_group": "R-3m", "property": "Bader charges", "method": {"name": "r²SCAN, with Bader's analysis of the density", "program": "our DFT code", "known_error": "In our tests on over 100 crystals, our DFT code's and VASP's mean charges of an element differed by 0.01 e in the median, and by about 0.3 e at most, in perchlorates, where our DFT code's match a calculation with all the electrons."}, "notes": ["A Bader charge is not an oxidation state: in a salt it's usually smaller, and in an alloy it also counts how the atoms share the space.", "Our own script averages the atoms' charges, and gives any maximum of the density on a bond between two like atoms of a non-metal or metalloid to those atoms.", "The remaining notes are on the crystal's structure and ground state.", "The gap of a halide in r²SCAN is typically 25 to 35% too narrow, by our tests."], "values": {"mean_charges_e": {"In": 0.99, "Nb": 3.14, "F": -0.69}, "mean_basin_volumes_Å3": {"In": 31.5, "Nb": 8.4, "F": 16.3}}, "structure": {"cell": {"a": 5.564, "c": 15.487}, "sites": [["In", "3a", 0, 0, 0], ["Nb", "3b", 0, 0, 0.5], ["F", "18h", 0.1604, 0.8396, 0.4282]], "relaxed_in": "r²SCAN", "starting_structure": "a calculated one from the Alexandria database"}, "ground_state": {"method": "r²SCAN", "program": "our DFT code", "energy_above_hull_meV_per_atom": 46, "magnetic_order": "none"}, "notes_on_the_results": {"notes": ["The remaining notes are on the crystal's structure and ground state.", "The crystal lies 46 meV per atom above another structure of this formula, one from our own calculations in space group P2/c."]}, "run_times": {"this_property": ["Our DFT code, r²SCAN single point with Bader charges (8 atoms, 320 k-points): 17 s on 4 vCPUs (Intel Xeon)."]}}